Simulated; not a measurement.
{"formula": "CsCuS4", "space_group": "P2_12_12_1", "property": "point defect", "of": {"defect": "Cs vacancy"}, "method": {"name": "HSE06 supercell at one k-point, with the atoms held where r²SCAN+rVV10 left them after a search in PBEsol, and corrected for its size", "program": "VASP 6.6.1, with our DFT code for the band gap and the permittivities, and pydefect 0.10.1 for the correction"}, "notes": ["Charges from +3 to −1 were calculated, in a supercell of 48 atoms whose images lie 10.2 Å apart. There, at one mean-value k-point, away from Γ, VASP relaxed twelve defect structures with PBEsol, and then, with r²SCAN+rVV10, the best at each charge that the defect held. A relaxation stops, often at its first step in the second functional, once it is predicted to gain under 4 meV more in the first or 8 meV in the second, and that gain is counted. One that runs out of steps may have up to 50 meV left. The size correction (after Kumagai and Oba) uses a static permittivity of 5.4 to 8.6 by axis.", "The remaining notes are on the crystal's structure and ground state.", "r²SCAN+rVV10 puts Cu's and Ag's filled d levels too high, so such a compound's gap is typically 0.6 to 1.1 eV too narrow, and can close."], "caution": "Some of these results are doubtful; see the notes after them.", "structure": {"cell": {"a": 5.208, "b": 8.713, "c": 13.472}, "sites": [["Cs", "4a", 0.1633, 0.0713, 0.3353], ["Cu", "4a", 0.0338, 0.1423, 0.0623], ["S", "4a", 0.0682, 0.568, 0.9239], ["S", "4a", 0.1212, 0.706, 0.5926], ["S", "4a", 0.1506, 0.3597, 0.8486], ["S", "4a", 0.1818, 0.9007, 0.0963]], "relaxed_in": "r²SCAN+rVV10", "starting_structure": "a measured one from the Crystallography Open Database"}, "values": {"stable_charges": null, "transition_levels": null}, "ground_state": {"method": "r²SCAN+rVV10", "program": "our DFT code", "energy_above_hull_meV_per_atom": 5, "magnetic_order": "none"}, "notes_on_the_results": {"notes": ["VASP then ran HSE06 on three of the defect's structures and on the perfect cell, with the atoms held. Those are the states that were stable in r²SCAN or might become so, and the hybrid hasn't tested any other charge. The valence-band top is the perfect cell's highest level, moved by r²SCAN's step from its k-point to the true top, and the gap of 2.8 eV is HSE06's by our DFT code.", "Its levels in HSE06 aren't settled, since not every run finished soundly.", "Counting from the valence-band top, the study from r²SCAN+rVV10's energies, in the same gap, has (0/−1) at 0.26 eV.", "These further numbers aren't settled. HSE06 has only a state at a charge of −1, and so no level."], "on_the_method": {"known_error": "This sort of defect wasn't checked systematically, but donors' levels deeper than 0.1 eV were 0.3 eV from measured ones on average, and anion vacancies' 0.5 eV."}}, "run_times": {"this_property": ["Our DFT code, r²SCAN single point (24 atoms, 16 k-points): 16 s on 4 vCPUs (AMD EPYC).", "Our DFT code, r²SCAN single point (24 atoms, 60 k-points): 18 s on 16 vCPUs (AMD EPYC).", "Our DFT code, r²SCAN single point with band energies, 3 runs (24 atoms, 16 k-points): from 12 s (bands at 19 k-points) to 35 s (bands at 48 k-points) on 16 vCPUs (AMD EPYC), summing to 64 s.", "Our DFT code, HSE06 single point with band energies (24 atoms, 20 k-points, bands at 3 k-points): 5.0 min on 32 vCPUs (Intel Xeon).", "Our DFT code, r²SCAN single point with band energies (24 atoms, 54 k-points, bands at 4 k-points): 11 s on 16 vCPUs (AMD EPYC).", "Our DFT code, r²SCAN DFPT Γ-point phonons, permittivity and Born charges with their ground state (24 atoms, 30 k-points, further k-points of its own for the field's response): 2.4 min on 16 vCPUs (AMD EPYC).", "pydefect, finite-size charge corrections, 12 runs: 2 to 3 s each on 4 vCPUs, summing to 26 s.", "Its runs, timed or not, include those on the perfect crystal, and the semilocal search for the defect's structures."]}}